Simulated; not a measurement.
{"formula": "Sr2Cu4AlSi3", "space_group": "P-4m2", "property": "Bader charges", "method": {"name": "r²SCAN, with Bader's analysis of the density", "program": "our DFT code", "known_error": "In our tests on over 100 crystals, our DFT code's and VASP's mean charges of an element differed by 0.01 e in the median, and by about 0.3 e at most, in perchlorates, where our DFT code's match a calculation with all the electrons."}, "notes": ["Sites are numbered by element in the order of the structure's list, and are given only where an element's atoms differ by 0.05 e or more.", "A Bader charge is not an oxidation state: in a salt it's usually smaller, and in an alloy it also counts how the atoms share the space.", "Our own script averages the atoms' charges, and gives any maximum of the density on a bond between two like atoms of a non-metal or metalloid to those atoms.", "Electrons between the atoms, as in an electride, count as an atom's unless the density has a maximum there."], "values": {"mean_charges_e": {"Sr": 1.34, "Cu": -0.64, "Al": 1.28, "Si": -0.46}, "charges_of_unlike_sites_e": {"Cu1": -0.29, "Cu2": -0.28, "Cu3": -1.01, "Si1": -0.53, "Si2": -0.43}, "mean_basin_volumes_Å3": {"Sr": 17.2, "Cu": 17.3, "Al": 11.1, "Si": 20.1}}, "structure": {"cell": {"a": 4.133, "c": 10.25}, "sites": [["Sr", "2g", 0, 0.5, 0.2426], ["Cu", "1a", 0, 0, 0], ["Cu", "1b", 0.5, 0.5, 0], ["Cu", "2g", 0, 0.5, 0.6338], ["Al", "1c", 0.5, 0.5, 0.5], ["Si", "1d", 0, 0, 0.5], ["Si", "2g", 0, 0.5, 0.8776]], "relaxed_in": "r²SCAN", "starting_structure": "a calculated one from the Alexandria database"}, "ground_state": {"method": "r²SCAN", "program": "our DFT code", "energy_above_hull_meV_per_atom": 75, "magnetic_order": "none"}, "run_times": {"this_property": ["Our DFT code, r²SCAN single point with Bader charges (10 atoms, 486 k-points): 41 s on 4 vCPUs (AMD EPYC)."]}}